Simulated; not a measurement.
{"formula": "WS2", "space_group": "P6_3/mmc", "property": "a dopant's or impurity's charge states, levels and formation energy", "of": {"defect": "interstitial Cl"}, "series": ["Guests between the atoms in WS2 (P6_3/mmc)", "Cl between the atoms in different crystals"], "results": {"r²SCAN+rVV10": {"method": {"name": "r²SCAN+rVV10 supercell at one k-point, searched from several starting structures in PBEsol, corrected for its size, and set against HSE06's band edges, with the energies of the states that are stable or nearly so from a larger supercell of 114 atoms at four k-points", "program": "VASP 6.6.1 for the supercells and the alignment of the band edges, and our DFT code for the host's permittivities, gap in HSE06 and competing phases, with our own scripts for the search, the relaxations and the size correction", "known_error": "As it's run here, against 10 measured levels of interstitials (all in Si or Ge), this method was 0.08 eV off on average, or 7% of the gap (18% at worst), where guessing mid-gap is 27% off. Any that it didn't find in the gap (2) count as at its edge. That passed our mark. The tests of the method as it's run here weren't blind: the calculation, and our rules for which values count, were refined after results on those cases had been seen, though nothing was fitted to them. Formation energies were checked only for 8 interstitial 3d metals in Si, and were 0.43 eV (16%) from measured ones on average, and mostly too low.", "formation_energies": "They are VASP's, all lowered by 0.02 eV, which is our DFT code's difference from it on single points at a charge of −1, each with its own elements. That is because VASP's PAW files here are lighter."}, "values": {"host_band_gap_in_HSE06_eV": 1.58, "stable_charges": [1, -1], "transition_levels": [{"charges": "+1/-1", "above_valence_band_eV": 0.41, "below_conduction_band_eV": 1.17}], "formation_energy_with_fermi_level_at_valence_band_top_eV": {"+1": 3.73, "-1": 4.54}, "formation_energy_with_fermi_level_in_mid_gap_eV": 3.75, "growth_for_these_energies": {"favours_the_defect": "most", "chemical_potentials_from_elements_at_0_K_eV": {"Cl": -1.2}, "in_equilibrium_with": ["Cl₂ gas at 1000 K and 1 bar"]}}, "bader_charges": {"method": "Bader's partition of r²SCAN+rVV10's density in our DFT code, on VASP's structures and spins, in units of e. They are usually much smaller than formal charges.", "by_the_cell's_charge": {"+1": {"guest": -0.18, "nearest_neighbours": [{"element": "S", "count": 1, "mean_charge": -0.31, "in_the_perfect_crystal": -0.73}]}, "−1": {"guest": -0.49, "nearest_neighbours": [{"element": "S", "count": 6, "mean_charge": -0.68, "in_the_perfect_crystal": -0.73}]}}}, "second_code": {"method": "Our DFT code repeated the stable states in r²SCAN+rVV10 as single points on VASP's structures and spins, with its own PAW files and its own energies of the elements. It then searched each for a lower electronic state, with the spin free and the atoms held. The structures, the band edges, any change in a larger supercell and any hydrogen-like estimate are taken from the first calculation, so those aren't checked.", "levels_above_valence_band": {"(+1/−1)": {"VASP_eV": 0.41, "dft_eV": 0.39, "difference_as_percent_of_the_gap": -1.5}}, "formation_energy_from_the_elements_in_mid_gap": {"VASP_eV": 2.58, "dft_eV": 2.56, "difference_as_percent": -0.9}, "search_by_charge": {"+1": "It found no state more than 0.05 eV lower.", "−1": "It found no state more than 0.05 eV lower."}}}, "HSE06": {"method": {"name": "HSE06 supercell at one k-point, with the atoms relaxed from where r²SCAN+rVV10 left them after a search in PBEsol, and corrected for its size, with r²SCAN+rVV10's changes of energy in a larger supercell of 114 atoms at four k-points", "program": "Our DFT code, after the semilocal runs in VASP 6.6.1, with our own scripts for the search, the relaxations and the size correction", "known_error": "As it's run here, against 9 measured levels of interstitials (all in Si or Ge), this method was 0.13 eV off on average, or 12% of the gap (28% at worst), where guessing mid-gap is 26% off. Any that it didn't find in the gap (2) count as at its edge. That missed our pass mark, since it lacked over a fifth of the levels. It gave no value for 1 more. The tests of the method as it's run here weren't blind: the calculation, and our rules for which values count, were refined after results on those cases had been seen, though nothing was fitted to them."}, "values": {"host_band_gap_eV": 1.59, "stable_charges": [1, -1], "transition_levels": [{"charges": "+1/-1", "above_valence_band_eV": 0.35, "below_conduction_band_eV": 1.24}]}}, "DD-RSH-CAM": {"method": {"name": "DD-RSH-CAM supercell at one k-point, with the atoms relaxed from where r²SCAN+rVV10 left them after a search in PBEsol, and corrected for its size, with r²SCAN+rVV10's changes of energy in a larger supercell of 114 atoms at four k-points", "program": "Our DFT code, after the semilocal runs in VASP 6.6.1, with our own scripts for the search, the relaxations and the size correction", "known_error": "As it's run here, against 9 measured levels of interstitials (all in Si or Ge), this method was 0.23 eV off on average, or 20% of the gap (54% at worst), and mostly too high, where guessing mid-gap is 26% off. Any that it didn't find in the gap (2) count as at its edge. That missed our pass mark, since it lacked over a fifth of the levels. It gave no value for 1 more. The tests of the method as it's run here weren't blind: the calculation, and our rules for which values count, were refined after results on those cases had been seen, though nothing was fitted to them."}, "values": {"host_band_gap_eV": 1.62, "stable_charges": [1, -1], "transition_levels": [{"charges": "+1/-1", "above_valence_band_eV": 0.38, "below_conduction_band_eV": 1.24}]}}}, "agreement": "The functionals r²SCAN+rVV10, HSE06 and DD-RSH-CAM agree that this defect can turn positive (a donor level) or negative (an acceptor level), and that it is stable at a charge of +1 and −1. A level counts here however deep it is, and needn't dope the crystal. The one level that can be compared is (+1/−1): r²SCAN+rVV10, HSE06 and DD-RSH-CAM put it 26%, 22% and 23% of the way up their gaps, and differ by 4% of the gap. These results aren't independent: the hybrids start from r²SCAN+rVV10's structures and spins, or from each other's, and try no other charge, and r²SCAN+rVV10 takes HSE06's band edges.", "formation_energy_from_the_elements_in_mid_gap": {"about": "The guest comes from its element at 0 K, and any atom that it replaces returns to its own, so no compound limits their chemical potentials. The Fermi level is in the middle of HSE06's gap, and each method has its own lowest charge there. The elements have r²SCAN's structures and magnetic orders in each method, but for weak moments and moves worth under 0.05 eV, and any change that r²SCAN found in a larger supercell is added in each. Unless it's noted otherwise, the r²SCAN and rev-vdW-DF2 values are VASP's, shifted by our DFT code's difference from it on single points in r²SCAN. The HSE06 value comes from the same code and supercells as its levels, with no dispersion forces. The rev-vdW-DF2 value comes from single points in VASP on r²SCAN's structures and spins, at each charge within 0.5 eV of the lowest in r²SCAN. HSE06's and rev-vdW-DF2's formation energies haven't been checked against measurements.", "r²SCAN+rVV10": {"program": "VASP, shifted towards our DFT code", "charge": -1, "energy_eV": 2.56}, "HSE06": {"program": "our DFT code", "charge": -1, "energy_eV": 2.9, "by_charge_with_fermi_level_at_valence_band_top_eV": {"+1": 3.0, "−1": 3.69}}, "rev-vdW-DF2": {"program": "VASP, shifted towards our DFT code", "charge": -1, "energy_eV": 2.3}, "agreement": {"on_the_sign": "they agree", "spread_eV": 0.6, "spread_as_percent_of_the_mean_size": 23}}, "explaining_quantities": {"about": "These are for the first supercell, and the charges that came out stable, except those whose energy is only an estimate. Each functional relaxes from the last one's structure, and stops once it's predicted to gain under 8 meV more (16 in r²SCAN, after its first step), so distances may be a few hundredths of an Å off its own minimum, or still the last one's. One k-point can split bonds that should be equal, by as much as 6% for a soft centre in a narrow gap, and so a splitting of that size doesn't show a real distortion. A guest's move off its site may be false too. Orbitals are Kohn–Sham ones at the supercell's one k-point, which misses the band edges, and count from that functional's own valence-band top with no correction for the cell's charge, so they aren't transition levels. The nearest atoms needn't all be bonded.", "host_band_edges_on_r²SCAN+rVV10's_structure_with_the_mean_potentials_aligned": {"r²SCAN+rVV10": {"valence_band_top_eV": 0.0, "conduction_band_bottom_eV": 1.15}, "HSE06": {"valence_band_top_eV": -0.25, "conduction_band_bottom_eV": 1.33}}, "host_static_permittivity_in_r²SCAN_principal_values": [5.4, 13.3, 13.3], "r²SCAN+rVV10": {"moments_and_shares": "within VASP's atomic spheres", "by_charge": {"+1": {"nearest_atoms_Å": {"S": [1.91, 2.72, 2.76, 2.79]}, "largest_move_of_a_host_atom_Å": 0.57, "the_cell's_moment_μB": 0, "highest_filled_orbital": {"eV": -0.26, "percent_on_the_guest": 0}, "lowest_empty_orbital": {"eV": 1.1, "percent_on_the_guest": 12}}, "-1": {"nearest_atoms_Å": {"S": [2.61, 2.62, 2.62, 2.62, 2.62, 2.63]}, "largest_move_of_a_host_atom_Å": 0.25, "the_cell's_moment_μB": 0, "highest_filled_orbital": {"eV": -0.23, "percent_on_the_guest": 6}, "lowest_empty_orbital": {"eV": 1.5, "percent_on_the_guest": 0}}}}, "HSE06": {"moments_and_shares": "Hirshfeld's and Voronoi's, in our DFT code", "by_charge": {"+1": {"nearest_atoms_Å": {"S": [1.91, 2.73, 2.76, 2.79]}, "largest_move_of_a_host_atom_Å": 0.56, "the_cell's_moment_μB": 0, "highest_filled_orbital": {"eV": -0.3, "percent_on_the_guest": 0}, "lowest_empty_orbital": {"eV": 1.54, "percent_on_the_guest": 11}}, "-1": {"nearest_atoms_Å": {"S": [2.62, 2.62, 2.62, 2.62, 2.62, 2.63]}, "largest_move_of_a_host_atom_Å": 0.24, "the_cell's_moment_μB": 0, "highest_filled_orbital": {"eV": -0.28, "percent_on_the_guest": 5}, "lowest_empty_orbital": {"eV": 1.96, "percent_on_the_guest": 0}}}}, "DD-RSH-CAM": {"moments_and_shares": "Hirshfeld's and Voronoi's, in our DFT code", "by_charge": {"+1": {"nearest_atoms_Å": {"S": [1.91, 2.72, 2.76, 2.79]}, "largest_move_of_a_host_atom_Å": 0.56, "the_cell's_moment_μB": 0, "highest_filled_orbital": {"eV": -0.29, "percent_on_the_guest": 0}, "lowest_empty_orbital": {"eV": 1.59, "percent_on_the_guest": 11}}, "-1": {"nearest_atoms_Å": {"S": [2.62, 2.62, 2.62, 2.62, 2.62, 2.63]}, "largest_move_of_a_host_atom_Å": 0.24, "the_cell's_moment_μB": 0, "highest_filled_orbital": {"eV": -0.27, "percent_on_the_guest": 4}, "lowest_empty_orbital": {"eV": 2.0, "percent_on_the_guest": 0}}}}}, "structure": {"host": {"relaxed_in": "r²SCAN+rVV10", "relaxed_by": "our DFT code", "cell": {"a": 3.17, "c": 12.494}, "sites": [["W", "2c", "1/3", "2/3", 0.25], ["S", "4f", "1/3", "2/3", 0.6249]], "starting_structure": "a measured one from the Crystallography Open Database"}, "defect_in_r²SCAN+rVV10": {"supercell_vectors_Å": [[9.511, 0.0, 0.0], [4.756, 8.237, 0.0], [0.0, 0.0, 12.494]], "the_16_nearest_atoms_from_the_guest_by_charge_Å": {"+1": [["S", 0.07, 0.0, -1.91], ["S", -1.57, -0.94, 2.02], ["S", 0.07, 1.89, 2.01], ["S", 1.7, -0.94, 2.01], ["S", -3.09, -0.02, -1.51], ["S", -1.51, 2.74, -1.5], ["S", -1.52, -2.73, -1.5], ["W", 0.07, 0.0, 3.52], ["S", 1.64, 2.74, -1.5], ["S", 1.66, -2.74, -1.49], ["S", 3.23, -0.01, -1.5], ["W", -1.6, -0.96, -3.15], ["W", 0.07, 1.94, -3.14], ["W", 1.74, -0.97, -3.14], ["S", -3.1, 1.83, 1.94], ["S", 0.07, -3.65, 1.94]], "-1": [["S", 0.0, -1.89, 1.8], ["S", -1.64, 0.95, 1.8], ["S", 1.65, -0.94, -1.8], ["S", 0.01, 1.9, -1.8], ["S", -1.65, -0.95, -1.8], ["S", 1.66, 0.96, 1.8], ["W", 0.0, -1.83, -3.3], ["W", 0.0, 1.83, 3.3], ["W", 1.59, -0.91, 3.3], ["W", -1.58, 0.92, -3.3], ["W", -1.59, -0.92, 3.3], ["W", 1.6, 0.92, -3.31], ["S", -3.16, -1.82, 1.71], ["S", 0.0, -3.64, -1.71], ["S", -3.16, 1.82, -1.71], ["S", 3.16, -1.82, 1.71]]}}}, "notes": {"on all the methods": ["Charges from +1 to −1 were calculated, in a supercell of 54 atoms whose images lie 9.5 Å apart. There, at one mean-value k-point, away from Γ, VASP relaxed 40 defect structures with PBEsol, and then, with r²SCAN+rVV10, the best at each charge that the defect held. A relaxation stops, often at its first step in the second functional, once it is predicted to gain under 4 meV more in the first or 8 meV in the second (16 after its first step), and that gain is counted. One that runs out of steps may have up to 50 meV left. The size correction (after Kumagai and Oba) uses a static permittivity of 5.4 to 13.3 by axis. That correction takes the crystal as uniform, and served for the search's comparisons of sites, structures and spins in PBEsol and r²SCAN+rVV10, and for relaxation energies. For the formation energies and levels it was then replaced, in each functional and supercell, by a like correction for a Gaussian charge in a stack of dielectric slabs, one for each layer, with 0.8 Å of vacuum between them and the same overall permittivities. That includes a dipole across the nearest gap between layers, whose size was matched to the far atoms' potentials. None of the tests against measurements used the slabs. Of the structures in PBEsol, 24 began from random places, at charges of +1 and −1. Where PBEsol left other forms near the best there, the lowest few were relaxed in r²SCAN+rVV10 too. Last, five in PBEsol began from the best structure of a nearby charge. That stage found no clearly lower state that is counted. Since the first supercell's size can decide between close structures, one more of them, at a charge of +1, was relaxed in r²SCAN+rVV10 in a larger one too. No clearly lower state came of that.", "At a charge of −1, it has 6 S at 2.62 Å. At a charge of +1, it has 1 S at 1.91 Å.", "Each layer's mean position in its plane was held, since in a supercell one defect can make whole layers slide, as it couldn't in a large crystal.", "Only its likeliest places and some random ones were calculated, so a lower one may have been missed.", "A guest that takes a host atom's site, and leaves that atom between the others, can count as this defect too, but the search often misses such forms. The values aren't compared with those of the two as separate defects, which may cost less.", "Only the nearest neighbours are listed, so longer bonds may be left out.", "Every value leaves out spin–orbit coupling, which in r²SCAN+rVV10 narrows the host's gap by 0.05 eV (4%).", "The host was relaxed with its symmetry kept. On a coarser k-mesh that both codes took, VASP's gap with the supercell's PAW files differs from our DFT code's in HSE06 by +0.033 eV (+2.1%), and in DD-RSH-CAM by +0.042 eV (+2.6%). The conduction-band bottom is set by our DFT code's gap, so depths below it from VASP's cells would change by as much against VASP's own.", "DD-RSH-CAM's share of exact exchange comes from the electronic permittivity in r²SCAN, and wasn't made self-consistent. Fitted to the screening in the random-phase approximation on r²SCAN's bands, its inverse range is 1.40 Å⁻¹.", "The search can still miss a lower structure. In 91 settled defects of a random sample, twelve further random starting structures at each charge that they held lowered the least energy at some Fermi level by over 0.1 eV in 11, in r²SCAN's first supercell. The median of those falls was 0.4 eV (17% of the gap), and the largest 1.9 eV. Counting unstable charges too, 27 of 424 states fell by over 0.1 eV. This record's values include no such further random structures.", "To scale any error here, 0.1 eV is 6.3% of this crystal's gap in HSE06. The tests and other runs of ours that the methods' notes cite mostly used earlier builds of the programs."], "on r²SCAN+rVV10": ["Aligned by the mean electrostatic potential, HSE06's valence-band top lies 0.25 eV below r²SCAN+rVV10's, and its conduction-band bottom 0.19 eV above r²SCAN+rVV10's, whose gap is 1.15 eV with the supercell's settings. Unless it is said below, a deep level stays put while those edges move, so its depth changes by that edge's shift.", "With r²SCAN+rVV10, VASP also relaxed the states that are stable or nearly so in a larger supercell, of 114 atoms whose images lie 13.8 Å apart, and corrected them likewise. That changed their energies by +0.03 eV at +1, +0.07 eV at 0 and +0.17 eV at −1. In that cell they and the perfect crystal were last relaxed with four k-points in place of one, which by itself changed their energies by up to 0.01 eV. The results include those changes, while the structures are the first cell's. Any other charge takes the change of the nearest one that was repeated. Counting from the valence-band top, the first cell alone gave (+1/−1) at 0.34 eV. A still larger cell might move the formation energy by up to as much again, either way.", "The level (+1/−1) takes more than one electron at once (negative U), and there the charge 0 lies 0.32 eV higher by a hydrogen-like estimate.", "From its element at 0 K, whatever else that would form, it costs 1.20 eV less.", "Cl₂ is taken as no richer than at 1000 K and 1 bar, and all else is at 0 K.", "The supercell's shape and volume were held, and the strain around this Cl reaches its images, so the formation energies may be too high or too low.", "The chemical potentials rest on energies at 0 K in r²SCAN+rVV10, by our DFT code, of the elements, the host and any competing phases, each relaxed within its symmetry and searched for lower magnetic states in small cells. Those phases were picked from lists of known and predicted crystals by earlier calculations and learned potentials' estimates, so one may have been missed. Unmeasured cells that seem to be only the host with a little of the guest weren't counted."], "on HSE06": ["Our DFT code then relaxed the perfect cell and three of the defect's structures in HSE06, on the same lattice but without dispersion forces. The perfect cell's atoms moved by up to 0.01 Å, which gained 0.04 eV, and the defect's structures were given the same moves beforehand. The valence-band top and the gap of 1.59 eV are HSE06's by our DFT code for the crystal's own cell, whose atoms were relaxed likewise, but on a k-mesh and with its symmetry kept. That widened the gap by 0.01 eV.", "At each structure's end our DFT code searched for a lower electronic state, with the net spin free. The atoms were held in that search, so it can miss a state that is lower only once they have moved. For the states that count it found none more than 0.03 eV lower.", "With r²SCAN+rVV10, VASP also relaxed the states that are stable or nearly so in a larger supercell, of 114 atoms whose images lie 13.8 Å apart, and corrected them likewise. That changed their energies by +0.03 eV at +1, +0.07 eV at 0 and +0.17 eV at −1. In that cell they and the perfect crystal were last relaxed with four k-points in place of one, which by itself changed their energies by up to 0.01 eV. HSE06 wasn't run in that cell, and its energies at those charges are given the same changes. Any other charge takes the change of the nearest one that was repeated.", "As the Fermi level rises through the gap, the defect's charge goes from +1 to −1. (+1/−1) lies 0.35 eV above the valence-band top and 1.24 eV below the conduction-band bottom. It takes more than one electron at once (negative U), and there the charge 0 lies 0.25 eV higher by a hydrogen-like estimate.", "Counting from the valence-band top, the study from r²SCAN+rVV10's energies, in HSE06's gap of 1.58 eV on r²SCAN's structure, has (+1/−1) at 0.41 eV.", "The defect's own relaxation in HSE06 gained 0.01 eV at +1, 0.01 eV at 0 and 0.01 eV at −1."], "on DD-RSH-CAM": ["Our DFT code then relaxed the perfect cell and three of the defect's structures in DD-RSH-CAM, on the same lattice but without dispersion forces. The perfect cell's atoms moved by up to 0.01 Å, which gained 0.03 eV, and the defect's structures were given the same moves beforehand. The valence-band top and the gap of 1.62 eV are DD-RSH-CAM's by our DFT code for the crystal's own cell, whose atoms were relaxed likewise, but on a k-mesh and with its symmetry kept. That widened the gap by 0.01 eV. DD-RSH-CAM's share of exact exchange falls from 100% at short range to 9% at long range, which is the inverse of the crystal's electronic permittivity, and is half way between at 0.3 Å. Where a band edge is made of d levels whose shell isn't full, DD-RSH-CAM's gap can be far too wide: by 1 to 3 eV in the monoxides from MnO to NiO (Liu et al., 2020, J. Phys.: Condens. Matter 32, 015502). In our tests it is 0.7 eV too wide in TiO₂, whose shell is empty, and in LiCoO₂, whose cobalt has no moment, it is 6.5 eV where HSE06 gives 4.2.", "At each structure's end our DFT code searched for a lower electronic state, with the net spin free. The atoms were held in that search, so it can miss a state that is lower only once they have moved. For the states that count it found none more than 0.03 eV lower.", "With r²SCAN+rVV10, VASP also relaxed the states that are stable or nearly so in a larger supercell, of 114 atoms whose images lie 13.8 Å apart, and corrected them likewise. That changed their energies by +0.03 eV at +1, +0.07 eV at 0 and +0.17 eV at −1. In that cell they and the perfect crystal were last relaxed with four k-points in place of one, which by itself changed their energies by up to 0.01 eV. DD-RSH-CAM wasn't run in that cell, and its energies at those charges are given the same changes. Any other charge takes the change of the nearest one that was repeated.", "As the Fermi level rises through the gap, the defect's charge goes from +1 to −1. (+1/−1) lies 0.38 eV above the valence-band top and 1.24 eV below the conduction-band bottom. It takes more than one electron at once (negative U), and there the charge 0 lies 0.28 eV higher by a hydrogen-like estimate.", "Counting from the valence-band top, the study from r²SCAN+rVV10's energies, in HSE06's gap of 1.6 eV, has (+1/−1) at 0.41 eV. That puts (+1/−1) 1.17 eV below HSE06's conduction-band bottom.", "The defect's own relaxation in DD-RSH-CAM gained 0.01 eV at +1, 0.01 eV at 0 and 0.01 eV at −1."]}, "run_times": ["HSE06 single point, with a search for lower states, in our DFT code (54 atoms): 16 s on one H200.", "HSE06 relaxation, with a search for lower states, in our DFT code, 4 runs (54 to 55 atoms): 12 to 22 s each on one H200.", "HSE06 band edges of the host in our DFT code, 2 runs (6 atoms): 7 to 10 s each on 16 vCPUs (AMD EPYC, Intel Xeon).", "HSE06 relaxation of the host's own cell in our DFT code (6 atoms): 15 s on 8 vCPUs (AMD EPYC).", "DD-RSH-CAM single point, with a search for lower states, in our DFT code (54 atoms): 24 s on one H200.", "DD-RSH-CAM relaxation, with a search for lower states, in our DFT code, 4 runs (54 to 55 atoms): 16 to 26 s each on one H200.", "DD-RSH-CAM band edges of the host in our DFT code, 2 runs (6 atoms): 7 to 14 s each on 16 vCPUs (AMD EPYC, Intel Xeon).", "DD-RSH-CAM relaxation of the host's own cell in our DFT code (6 atoms): 13 s on 8 vCPUs (AMD EPYC).", "HSE06 single point of a reference in our DFT code (2 atoms): 5 s on 8 vCPUs (AMD EPYC).", "r²SCAN+rVV10 single point, with a search for lower states, in our DFT code, 3 runs (54 to 55 atoms): 29 to 72 s each on 8 vCPUs (AMD EPYC, Intel Xeon).", "r²SCAN+rVV10 single point of a reference in our DFT code (2 atoms): 5 s on 8 vCPUs (Intel Xeon)."]}